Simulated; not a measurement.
{"material": "amorphous Si₆₅B₂₉Y₆ oxynitride with 38% N", "family": "silicate glasses and oxynitrides", "design": {"base": "Si", "second": "B", "second_percent": 29, "third": "Y", "third_percent": 6, "fourth": null, "fourth_percent": 0, "nitrogen": 38}, "nominal_atomic_percent": {"B": 11.45, "N": 23.0, "O": 37.53, "Si": 25.66, "Y": 2.37}, "method": "One cell of this glass, which learned potentials quenched from the melt and DFT then relaxed. One cell's values scatter about the glass's. Springs kept the hot anions from pairing. So fast a quench leaves more disorder than a real glass has, and the composition may really crystallise or unmix. VASP then calculated the cells in r²SCAN+rVV10 at one k-point, without spin. A cell counts as relaxed if no force is over 0.15 eV/Å. A learned potential proposes how the ions follow a strain or a field, and directions in which it slides are pinned. That can leave one cell's modulus a fifth too high. The moduli are Voigt's averages, an upper bound. Neighbours are counted within 1.32 times the cation's usual distance to its three nearest anions, and their means are over the cations. The mean bond length averages each kind of bond's median. The formation energy is from the elements' crystals and molecules, whose runs had their own cutoff and k-meshes, with no correction. The electrons' responses are plain r²SCAN's. The spectrum is of independent electrons on a finer mesh, with the empty bands raised by HSE06's shift. Tauc's line is fitted where α is 30,000 to 200,000 per cm, and no gap is given where it ends well below the cells' lowest transitions. The index is at 633 nm, from ε∞ in a finite field, with that spectrum's dispersion.", "check_against_measurements": {"summary": "Against measurements on dense films and bulk glasses of oxides and oxynitrides, this method's mean error, and its root-mean-square error in a change, were: density 1% low and 5% (45 cases); Young's modulus 18% low and 21% (29 cases); index 1% high and 3% (34 cases); dielectric constant κ 3% low and 37% (76 cases); Tauc gap 13% low and 23% (31 cases, and 1 with no value). Over amorphous materials of all sorts, they were 1% high and 2% for 50 bond lengths, and 1% high and 13% for 53 coordination numbers. No formation energy or thermal conductivity was compared.", "properties": {"density": {"bar": "met", "least_change_taken_as_resolved": "12%"}, "Young's modulus": {"bar": "missed, with an error in a change of 21% (23% among films), against a bar of 11% and 64% for predicting no change", "least_change_taken_as_resolved": "26%"}, "refractive index": {"bar": "missed, with an error in a change of 4.1% among films, against a bar of 3.5% and 19% for predicting no change", "least_change_taken_as_resolved": "7%"}, "dielectric constant κ": {"bar": "missed, with an error in a change of 37% (45% among films), against a bar of 15% and 90% for predicting no change", "least_change_taken_as_resolved": "57%"}, "Tauc gap": {"bar": "missed, with an error in a change of 23%, against a bar of 9% and 39% for predicting no change", "least_change_taken_as_resolved": "26%"}, "mean bond length": {"bar": "missed, with an error in a change of 2.7% among films, against a bar of 2% and 22% for predicting no change", "least_change_taken_as_resolved": "4%"}, "mean coordination number": {"bar": "missed, with an error in a change of 13% (15% among films), against a bar of 10% and 69% for predicting no change", "least_change_taken_as_resolved": "17%"}}}, "caution": "Some of these results are doubtful; see the notes after them.", "atoms_in_the_cell": {"B": 11, "N": 23, "O": 37, "Si": 26, "Y": 2}, "density_g_per_cm3": 2.771, "youngs_modulus_gpa": 142.639, "mean_coordination": 3.923, "mean_bond_length_angstrom": 1.693, "formation_energy_ev_per_atom": -2.09, "static_dielectric_constant": 6.388, "refractive_index": 1.743, "tauc_gap_ev": 5.285, "bulk_modulus_gpa": 94.111, "shear_modulus_gpa": 57.175, "electronic_dielectric_constant": 2.976, "hse06_gap_between_levels_at_gamma_ev": 4.427, "failures": [], "structure_from_the_learned_potential": {"cubic_cell_side_angstrom": 10.526, "positions_angstrom": {"B": [[8.925, 2.221, 3.583], [5.966, 2.402, 8.411], [4.265, 7.903, 6.92], [9.835, 5.724, 9.155], [3.95, 10.217, 5.919], [8.043, 1.344, 7.381], [5.659, 1.15, 2.513], [3.379, 4.939, 8.361], [2.25, 5.61, 4.879], [5.855, 0.13, 7.38], [8.574, 7.58, 2.241]], "N": [[4.134, 8.128, 8.307], [3.653, 8.791, 5.914], [2.318, 5.871, 8.551], [2.367, 2.556, 3.206], [3.531, 6.202, 4.159], [6.237, 10.459, 2.588], [4.989, 2.231, 2.286], [1.962, 6.464, 5.955], [7.502, 7.492, 1.222], [8.863, 4.691, 8.881], [1.243, 0.259, 4.283], [8.458, 4.086, 6.031], [9.821, 6.819, 2.186], [10.346, 6.681, 8.127], [8.556, 9.889, 0.98], [0.555, 4.173, 7.281], [7.823, 3.239, 3.427], [8.806, 0.793, 3.507], [8.373, 8.579, 3.355], [6.628, 1.311, 7.759], [1.063, 8.205, 4.18], [3.086, 0.07, 9.9], [2.803, 2.301, 0.479]], "O": [[6.353, 5.032, 2.184], [1.411, 4.724, 4.345], [0.639, 9.074, 1.962], [4.795, 6.684, 6.528], [5.959, 9.248, 10.48], [7.114, 3.172, 0.386], [8.395, 0.217, 6.644], [5.998, 7.441, 4.367], [0.644, 4.338, 1.927], [3.564, 4.553, 1.849], [4.761, 6.856, 1.591], [2.007, 6.697, 2.047], [8.117, 8.177, 5.974], [4.765, 2.204, 9.033], [10.472, 5.838, 10.362], [0.513, 0.627, 0.541], [9.021, 2.206, 7.769], [6.628, 5.666, 10.187], [9.813, 9.154, 7.383], [8.684, 4.641, 1.305], [3.743, 0.598, 4.896], [2.074, 2.014, 8.417], [1.63, 8.907, 8.199], [8.027, 8.655, 8.99], [6.411, 9.436, 7.244], [4.511, 0.246, 7.064], [3.248, 8.737, 3.409], [5.964, 4.822, 4.934], [4.405, 5.38, 9.213], [1.96, 2.32, 5.844], [2.671, 10.499, 1.978], [3.325, 3.946, 7.433], [6.537, 3.621, 8.455], [8.129, 6.043, 4.235], [3.013, 7.958, 10.37], [10.452, 8.726, 10.039], [10.202, 2.75, 3.816]], "Si": [[6.328, 6.25, 1.13], [3.511, 2.912, 1.953], [7.921, 10.196, 2.635], [8.067, 9.16, 7.358], [3.316, 1.754, 9.43], [0.964, 3.547, 3.309], [7.403, 3.805, 1.885], [1.851, 9.664, 3.227], [2.121, 0.76, 0.672], [2.962, 9.111, 9.099], [0.129, 8.325, 8.471], [7.629, 4.494, 4.731], [7.625, 7.544, 4.562], [0.728, 7.51, 2.676], [2.379, 1.459, 4.55], [2.653, 7.83, 4.866], [3.481, 6.049, 2.367], [1.102, 5.842, 7.352], [9.287, 3.816, 7.382], [5.147, 6.194, 5.017], [3.552, 6.807, 9.25], [10.214, 9.767, 0.699], [1.892, 3.113, 7.228], [7.367, 4.294, 9.661], [7.489, 8.829, 0.014], [10.078, 5.35, 1.308]], "Y": [[9.866, 9.937, 5.038], [4.569, 9.231, 1.514]]}}, "structure_relaxed_by_dft": {"cubic_cell_side_angstrom": 10.517, "positions_angstrom": {"B": [[8.919, 2.214, 3.581], [5.954, 2.409, 8.403], [4.28, 7.906, 6.922], [9.817, 5.729, 9.139], [3.947, 10.211, 5.919], [8.03, 1.343, 7.393], [5.664, 1.171, 2.524], [3.374, 4.936, 8.362], [2.257, 5.591, 4.874], [5.841, 0.136, 7.381], [8.569, 7.574, 2.232]], "N": [[4.147, 8.121, 8.314], [3.657, 8.785, 5.916], [2.317, 5.879, 8.532], [2.374, 2.553, 3.202], [3.545, 6.18, 4.153], [6.223, 10.459, 2.604], [5.007, 2.263, 2.286], [1.963, 6.455, 5.941], [7.496, 7.491, 1.217], [8.845, 4.698, 8.854], [1.25, 0.257, 4.293], [8.454, 4.021, 6.011], [9.808, 6.8, 2.191], [10.33, 6.684, 8.111], [8.537, 9.878, 0.987], [0.553, 4.173, 7.282], [7.81, 3.219, 3.416], [8.812, 0.785, 3.504], [8.363, 8.564, 3.356], [6.62, 1.308, 7.773], [1.071, 8.194, 4.175], [3.08, 0.077, 9.892], [2.806, 2.301, 0.485]], "O": [[6.351, 5.033, 2.179], [1.403, 4.732, 4.323], [0.628, 9.061, 1.962], [4.806, 6.679, 6.523], [5.937, 9.247, 10.461], [7.096, 3.175, 0.363], [8.392, 0.227, 6.636], [5.999, 7.422, 4.352], [0.659, 4.327, 1.907], [3.563, 4.552, 1.838], [4.753, 6.853, 1.576], [2.009, 6.692, 2.046], [8.106, 8.151, 5.978], [4.754, 2.222, 9.031], [10.45, 5.836, 10.346], [0.505, 0.632, 0.555], [9.013, 2.198, 7.807], [6.624, 5.676, 10.168], [9.813, 9.147, 7.363], [8.684, 4.613, 1.305], [3.754, 0.605, 4.891], [2.071, 2.021, 8.409], [1.642, 8.9, 8.186], [8.019, 8.666, 8.977], [6.399, 9.434, 7.216], [4.49, 0.254, 7.08], [3.253, 8.719, 3.407], [5.964, 4.802, 4.936], [4.388, 5.367, 9.247], [1.959, 2.331, 5.833], [2.659, 10.492, 1.984], [3.324, 3.958, 7.415], [6.517, 3.635, 8.425], [8.136, 6.02, 4.251], [3.009, 7.959, 10.373], [10.448, 8.73, 10.024], [10.195, 2.757, 3.808]], "Si": [[6.324, 6.252, 1.125], [3.518, 2.912, 1.951], [7.905, 10.186, 2.645], [8.056, 9.155, 7.345], [3.311, 1.76, 9.427], [0.97, 3.543, 3.297], [7.387, 3.792, 1.872], [1.847, 9.649, 3.233], [2.114, 0.765, 0.679], [2.972, 9.111, 9.091], [0.136, 8.326, 8.461], [7.623, 4.466, 4.721], [7.629, 7.525, 4.558], [0.722, 7.494, 2.678], [2.384, 1.458, 4.549], [2.662, 7.816, 4.868], [3.481, 6.045, 2.361], [1.095, 5.844, 7.337], [9.279, 3.797, 7.376], [5.148, 6.178, 5.014], [3.547, 6.807, 9.25], [10.195, 9.762, 0.701], [1.896, 3.116, 7.22], [7.351, 4.302, 9.632], [7.471, 8.827, 0.014], [10.071, 5.337, 1.304]], "Y": [[9.87, 9.914, 5.041], [4.562, 9.228, 1.528]]}}, "notes_on_the_results": {"known_limit": "Over the 6 cells of amorphous Si₆₅B₂₉Y₆ oxynitride with 38% N, 6 of the 69 B atoms have only two neighbours. The learned potential's fast quench often leaves such atoms, so boron's coordination here, and the properties that depend on it, needn't be a real glass's."}, "run_times": ["melt and quench on the learned potential PET-MAD-S 1.6 (with VASP's single points, to correct its pressure), 6 runs (99 to 104 atoms): 7,289 to 7,922 s each on 4 vCPUs (AMD EPYC).", "r²SCAN+rVV10 relaxation in VASP, 6 runs (99 to 104 atoms): 202 to 665 s each on 16 vCPUs (AMD EPYC, Intel Xeon).", "r²SCAN response to a field in VASP, 4 runs (99 to 101 atoms): 1,234 to 2,147 s each on 16 vCPUs (AMD EPYC).", "r²SCAN+rVV10 force constants in VASP, 4 runs (99 to 101 atoms): 417 to 691 s each on 16 vCPUs (AMD EPYC, Intel Xeon).", "r²SCAN+rVV10 elastic constants in VASP, 6 runs (99 to 104 atoms): 580 to 1,120 s each on 16 vCPUs (AMD EPYC, Intel Xeon).", "HSE06 levels in VASP, 4 runs (99 to 101 atoms): 106 to 188 s each on 16 vCPUs (AMD EPYC, Intel Xeon).", "r²SCAN optical spectrum in VASP, 4 runs (99 to 101 atoms): 349 to 516 s each on 16 vCPUs (AMD EPYC, Intel Xeon)."]}